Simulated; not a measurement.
{"formula": "MgAg", "space_group": "Pm-3m", "property": "the elastic constants, and the bulk, shear and Young's moduli", "method": {"name": "small strains, starting from the crystal as relaxed in revTPSS", "program": "VASP 6.6.1", "run_in": "revTPSS", "as_run": ["VASP strained the relaxed crystal, in revTPSS."], "in_general": "The cell is strained slightly along each independent direction, its atoms are relaxed, and the elastic constants are read from the stresses, in the ground state's own method and magnetic order. The moduli are Hill's means for a dense polycrystal at 0 K. They say how a perfect crystal gives at first, and nothing of when it yields or breaks. Our DFT code, VASP or ABINIT gives the forces and stresses, and our own scripts fit the constants to them. Outside our DFT code they also relax the atoms, and they correct VASP's stress for its cutoff."}, "notes": ["VASP strained the relaxed crystal, in revTPSS."], "caution": "Some of these results are doubtful; see the notes after them.", "values": {"bulk_modulus_in_GPa": 73, "shear_modulus_in_GPa": 32, "Young's_modulus_in_GPa": 84}, "structure": {"cell": {"a": 3.291}, "sites": [["Mg", "1a", 0, 0, 0], ["Ag", "1b", 0.5, 0.5, 0.5]], "relaxed_in": "revTPSS", "starting_structure": "a measured one from the Crystallography Open Database"}, "notes_on_the_results": {"notes": ["Elastic constants in GPa (atoms relaxed under strains of about 2%): C₁₁ = 90.7, C₁₂ = 64.2, C₄₄ = 56.9.", "A polycrystal, by Hill's mean: bulk modulus 73.0 GPa, shear modulus 32.0 GPa, Young's modulus 83.7 GPa, Poisson's ratio 0.31. The crystal is so anisotropic that the mean is only a rough guide, since Reuss's and Voigt's bounds put the shear modulus between 24.5 and 39.4 GPa."]}, "run_times": {"this_calculation": ["The learned potential PET-OMat, finite-difference Hessian to precondition DFT's relaxation, 2 runs (2 atoms): 1 s each on 4 vCPUs (AMD EPYC).", "VASP, revTPSS relaxation in a fixed cell for the elastic constants (2 atoms, 25×25×25 k-mesh, 1 step): 1.9 min on 32 vCPUs (Intel Xeon).", "VASP, revTPSS relaxation in a fixed cell for the elastic constants (2 atoms, 25×25×25 k-mesh, 1 step): 3.1 min on 16 vCPUs (AMD EPYC).", "Together these used 1.9 vCPU-hours."]}}